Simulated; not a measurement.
{"step": "Ni(EtCp)2* + H* → Ni(EtCp)* + EtCpH*", "abbreviations": {"EtCpH": "1-ethylcyclopentadiene, C7H10", "EtCp": "ethylcyclopentadienyl, C7H9"}, "face": "NiSi(010)", "about": "Part of a network of reactions for the thermal atomic layer deposition of NiSi on itself. The slab was cut from the crystal at rev-vdW-DF2's lattice (a = 5.156, b = 3.364, c = 5.600 Å), and is 6.7 Å thick, with its lowest 40% of atoms held and Ni and Si outermost. In rev-vdW-DF2 its surface energy is 16% above that of the lowest face that was tried, (111), at chemical potentials midway between those of the film's equilibria with its two neighbouring solids. In rev-vdW-DF2's tests of this slab with Cl, CO and an adatom, a finer k-mesh than the energies' moved an energy of adsorption by up to 0.01 eV (0.9%), a wider cell (where the site was the same) by 0.05 eV (3.9%), and more held layers by 0.03 eV (2.3%), where the percentages are of those energies' mean size. Large adsorbates in the wide cell also shift the top atoms sideways, by up to 0.5 Å, which those tests don't cover. ", "method": "Plane-wave PAW DFT in our DFT code. rev-vdW-DF2 made the structures and vibrations, from starts that learned potentials proposed, and r²SCAN+rVV10, optB88-vdW and RPBE are single points on those structures. optB88-vdW is close kin to rev-vdW-DF2, so their agreement shows little, and RPBE has no dispersion, so it binds large fragments too weakly. A star marks what is adsorbed. Each fragment is alone in its cell on a clean face, where a film that grows is crowded and rough. Energies are electronic, with no zero-point energy unless they say so. The slab is Ni60Si60, with its lowest 48 atoms held, in a cell of 1.73 nm² by 27.5 Å, with a dipole correction. Its k-mesh is 2×2 shifted for structures and 3×3 shifted for energies, which are extrapolated from a Gaussian smearing of 0.2 eV. Each energy had a search for lower electronic states. rev-vdW-DF2's also tested for a magnet, and the other methods have spin only where it found one. Wavenumbers are with the slab held still, so by the reduced mass the stretch of a bond to one of its atoms is too low, by up to about half where that atom is much the lighter. Reactants and products are each at their lowest found, and apart, from runs that aren't among those timed here. For a metal complex that any cycle doses, a whole silane, H2, O2, O3 and N2O, that is only among the forms in which it lands from the gas. Atoms count as bonded within 1.22 times the sum of their covalent radii plus 0.1 Å, and hollows of different stacking aren't told apart.", "search": "The learned potential PET-MAD began 64 scans, and refined the lowest. Another learned potential climbed from 32 copies of the lowest tops. DFT tried 4 of the lowest paths, and a lower one may exist. Moves between sites and conformers are taken to be faster than the step. One calculator jumped between all these structures, which is the likely cause of any warning on its trajectory's energy.", "known_errors": ["Against 15 barriers of small molecules on Ru, Rh, Ir and NiAl, derived from measurements (three are those of functionals that match molecular beams, one of them RPBE), the mean absolute error was 0.41 eV (46% of the mean size) in rev-vdW-DF2, 0.50 (55%) in r²SCAN+rVV10, 0.35 (39%) in optB88-vdW and 0.16 (18%) in RPBE. On average rev-vdW-DF2 put the 7 from the gas 0.56 eV (77%) too low, the 5 splittings on the surface 0.29 eV (31%) too low and the 3 recombinations 0.28 eV (22%) too high. In rev-vdW-DF2, 29 differences between them of over 0.2 eV (0.87 on average) were 58% off, and 86% had the right sign. So rev-vdW-DF2 missed our pass mark (0.2 eV and 25%, with differences under 50% off and 85% right in sign). RPBE met it. Trends between faces are barely tested. No measured case had a halogen, a precursor or a large ligand, or was on Mo or a silicide.", "In all 26 whole reactions that were checked against tabulated enthalpies (of metal halides, carbonyls and RuO₄), all four methods put the way from the gaseous precursor to the film too far uphill, by a mean 1.6 to 1.9 eV a molecule (47% to 57% of the mean size). Their spread doesn't show this error, and how it's shared among the steps is unknown.", "A random 162 steps were searched again on PET-MAD alone, about three times as hard and from another seed. In rev-vdW-DF2 its top was over 0.1 eV lower (about 14% of a typical barrier) in 24, and that much higher in 11. Only 10 of the lower ones were converged saddles that lead to the products, and those were at most 0.5 eV lower.", "As a test of the program alone, VASP made r²SCAN+rVV10 single points on the same structures for 1099 steps of smaller fragments without spin. Its barriers differed from our DFT code's by a mean 0.004 eV (0.6% of their mean size), and by at most 0.03."], "outcome": "On the lowest proposed path DFT couldn't converge this step's saddle, so the barrier is only an estimate, which may be too high or too low. The top is no stationary point: DFT relaxed it with its reacting coordinates held where PET-MAD's path was highest, and with springs on any other bond within the adsorbate that was about to part. Its distances from the slab were held too, as a first relaxation slid away from that point or was otherwise unsound. ", "reaction_energy_eV": {"rev-vdW-DF2": -2.61, "r²SCAN+rVV10": -2.85, "optB88-vdW": -2.36, "RPBE": -1.69, "range": "1.16 eV, 49% of their mean size (0.49 eV without RPBE)", "signs": "agree"}, "in_rev-vdW-DF2": {"apart": {"Ni(EtCp)2*": "C to 1 Si (×2)", "H*": "H to 1 Si", "Ni(EtCp)*": "Ni to 3 Ni and 3 Si; C to 1 Ni (×2); C to 1 Si", "EtCpH*": "C to 1 Ni (×2); C to 1 Si (×2)"}, "at_the_top": {"bonds_to_the_slab_Å": {"C30–Si(s)": [1.97], "H34–Si(s)": [1.51]}, "own_bonds_Å": {"C2–C6": 1.52, "Ni1–C9": 2.11, "C6–C9": 1.5, "Ni1–C10": 2.08, "Ni1–C12": 2.1, "C10–C12": 1.43, "Ni1–C14": 2.13, "C12–C14": 1.43, "Ni1–C16": 2.14, "C14–C16": 1.43, "C18–C22": 1.53, "C22–C25": 1.49, "C26–C28": 1.37, "C28–C30": 1.47, "Ni1–C32": 2.04, "C25–C32": 1.4, "C30–C32": 1.51}, "bader_charge_e": -0.97, "bader_charges_e": {"Ni1": 0.53, "C2": 0.02, "C6": 0.06, "C9": -0.09, "C10": -0.12, "C12": -0.11, "C14": -0.1, "C16": -0.11, "C18": 0.02, "C22": 0.05, "C25": -0.01, "C26": -0.03, "C28": -0.03, "C30": -0.56, "C32": -0.21}, "work_function_eV": {"clean": 5.02, "with_it": 4.13}, "moment_of_the_cell_μB": 1.03, "largest_move_of_a_slab_atom_Å": 0.21, "wavenumbers_cm-1": "60i 34 47 53 54 70 79 86 92 95 102 123 161 166 225 234 244 257 261 293 315 336 362 419 426 546 551 571 573 612 622 631 642 667 735 742 758 770 777 802 817 819 859 879 895 896 908 963 965 975 1005 1006 1020 1032 1035 1038 1049 1051 1066 1152 1156 1177 1202 1210 1230 1237 1279 1309 1320 1341 1355 1359 1366 1382 1390 1397 1416 1423 1435 1437 1446 1448 1504 2029 2789 2790 2823 2875 2908 2914 2933 2941 2977 2992 2992 3013 3101 3103 3118 3122 3133 3146"}}, "notes": ["Ni(EtCp)2* is taken as it lands from the gas, with no full bond from its Ni to the slab. A form with one may be much lower, and may be the one in which it lands on another face.", "Whatever has over nine atoms other than H is in a wider cell than the rest. Each energy is taken against its own cell's clean slab."], "run_times": ["a search for a fragment's poses with the learned potential PET-MAD (153 atoms): 1,243 s on 16 vCPUs (AMD EPYC).", "a search for a step's saddles with the learned potential PET-MAD (154 atoms): 8,993 s on 16 vCPUs (Intel Xeon).", "rev-vdW-DF2 search for a saddle and its ends in our DFT code, with the learned potential PET-MAD choosing the steps (154 atoms): 18,767 s on 16 vCPUs (AMD EPYC).", "rev-vdW-DF2 relaxation of a slab in our DFT code (120 atoms): 128 s on 16 vCPUs (Intel Xeon).", "rev-vdW-DF2 single point on a slab in our DFT code, with a search for lower electronic states, 2 runs (120 atoms): 47 to 2,034 s each on 16 vCPUs (AMD EPYC, Intel Xeon).", "r²SCAN+rVV10 single point on a slab in our DFT code, with a search for lower electronic states (120 atoms): 1,125 s on 16 vCPUs (Intel Xeon).", "optB88-vdW single point on a slab in our DFT code, with a search for lower electronic states (120 atoms): 124 s on 16 vCPUs (AMD EPYC).", "RPBE single point on a slab in our DFT code, with a search for lower electronic states (120 atoms): 61 s on 16 vCPUs (AMD EPYC).", "searches for saddles and their ends with a learned potential, and not DFT (154 atoms): 33 s on one shared H100.", "rev-vdW-DF2 relaxation of a held top in our DFT code, with the learned potential PET-MAD choosing the steps (154 atoms): 397 s on 16 vCPUs (AMD EPYC).", "rev-vdW-DF2 single point on a slab in our DFT code, with a search for lower electronic states (154 atoms): 310 s on 32 vCPUs (AMD EPYC).", "r²SCAN+rVV10 single point on a slab in our DFT code, with a search for lower electronic states (154 atoms): 379 s on 32 vCPUs (AMD EPYC).", "optB88-vdW single point on a slab in our DFT code, with a search for lower electronic states (154 atoms): 321 s on 32 vCPUs (AMD EPYC).", "RPBE single point on a slab in our DFT code, with a search for lower electronic states (154 atoms): 214 s on 32 vCPUs (AMD EPYC).", "rev-vdW-DF2 force constants of an adsorbate by finite differences in our DFT code, 6 runs (154 atoms): 1,733 to 6,278 s each on 16 vCPUs (AMD EPYC, Intel Xeon)."]}